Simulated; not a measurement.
{"formula": "C6H18Cl2N18NiO4", "space_group": "P3", "property": "refractive index and optical absorption", "method": {"name": "r²SCAN+rVV10 by independent particles, moved to HSE06's gap, without excitons, local fields, phonons or spin–orbit coupling", "program": "dft", "known_error": "We have no test on magnets, and in our tests on 54 other crystals with direct gaps over 1.2 eV, it missed the refractive index measured below the gap by 3% on average."}, "notes": ["In a magnet one shift for all transitions is crude, and those within an ion's own shell, which colour many such crystals, are missing.", "The onsets share the error of HSE06's gap. In our tests on 44 magnetic insulators of 3d metals, HSE06 missed the measured gap, mostly an edge of absorption, by 0.7 eV on average, and was usually too wide.", "The remaining notes are on the crystal's structure and ground state.", "Without a U, the gap in r²SCAN+rVV10 of a compound with moments on an open d shell can be several times too narrow.", "r²SCAN+rVV10 can choose the wrong magnetic order, or give one to a crystal that really has none."], "caution": "The crystal's structure or ground state is in some doubt; see the notes after the results.", "structure": {"cell": {"a": 9.155, "c": 6.107}, "sites": [["Ni", "1a", 0, 0, 0.0034], ["C", "3d", 0.0658, 0.3927, 0.4091], ["C", "3d", 0.3123, 0.0238, 0.0853], ["O", "1b", "1/3", "2/3", 0.1273], ["O", "3d", 0.1845, 0.6677, 0.8106], ["N", "3d", 0.0435, 0.2055, 0.1766], ["N", "3d", 0.0993, 0.2709, 0.3846], ["N", "3d", 0.2246, 0.1303, 0.8039], ["N", "3d", 0.3455, 0.0875, 0.8803], ["N", "3d", 0.4206, 0.0134, 0.2267], ["N", "3d", 0.4815, 0.4087, 0.1865], ["H", "3d", 0.0281, 0.6377, 0.193], ["H", "3d", 0.0939, 0.4731, 0.5505], ["H", "3d", 0.2005, 0.0956, 0.6433], ["H", "3d", 0.2742, 0.258, 0.8126], ["H", "3d", 0.4679, 0.1688, 0.8374], ["H", "3d", 0.4968, 0.345, 0.3139], ["Cl", "1b", "1/3", "2/3", 0.8904], ["Cl", "1c", "2/3", "1/3", 0.5969]], "relaxed_in": "r²SCAN+rVV10", "starting_structure": "a measured one from the Crystallography Open Database"}, "values": {"refractive_index_at_long_wavelengths": 1.67, "electronic_permittivity": 2.8, "refractive_index_at_589_nm": 1.69, "refractive_index_at_589_nm_by_polarisation": {"across c": 1.67, "along c": 1.73}, "birefringence_at_long_wavelengths": 0.055, "birefringence_at_589_nm": 0.059, "abbe_number": 55, "onset_of_direct_absorption_at_1_per_μm_eV": 5.48, "onset_above_band_gap_eV": 0.03, "onset_of_direct_absorption_at_10_per_μm_eV": 6.6, "direct_absorption_at_589_nm_per_μm": 0, "efficiency_of_an_ideal_solar_cell_0.5_μm_thick_by_direct_absorption_percent": 0.0}, "ground_state": {"method": "r²SCAN+rVV10", "program": "dft", "energy_above_hull_meV_per_atom": 424, "magnetic_order": "ferromagnetic", "kind_of_order_is_decided_in_this_method": false}, "notes_on_the_results": {"notes": ["Every transition is moved up by 1.96 eV, which makes the least direct gap 5.48 eV, as in HSE06. The band gap in HSE06 is 5.45 eV, and without phonons nothing is absorbed between the two.", "The transition across r²SCAN+rVV10's least direct gap, at M, is weak: its Kane energy 2|p|²/m is 0.04 eV, as a mean over polarisations (0.03 across c and 0.06 along c). Several states lie at each end, and the Kane energy is summed over those at one end. The first transition at that point whose mean Kane energy is 1 eV or more lies 1.26 eV higher.", "Up to 12 eV, the mean ε₂, smoothed by 0.1 eV, has 6 peaks, of which the lowest in energy and the most prominent are 1.7 at 7.0 eV, 1.9 at 7.7 eV, 2.2 at 9.3 eV and 2.8 at 10.0 eV.", "The remaining notes are on the crystal's structure and ground state.", "The magnetic order is undecided, since the lowest states are too close to rank with confidence."]}, "run_times": {"this_property": ["HSE06 single point with band energies (49 atoms, 12 k-points, bands at 4 k-points, spin-polarised): 56 s on 16 vCPUs (AMD EPYC).", "r²SCAN+rVV10 single point with independent-particle optics (49 atoms, 96 k-points, 212 bands, k·p interpolation between the k-points, spin-polarised): 99 s on 16 vCPUs (Intel Xeon).", "r²SCAN+rVV10 single point with independent-particle optics (49 atoms, 96 k-points, 1 k-point for the optics, 77 empty bands, spin-polarised): 1.8 min on 16 vCPUs (Intel Xeon).", "Together these used 71 vCPU-minutes."]}}